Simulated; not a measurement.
{"series": "The ions of AsMe₃₋ₙ(iPr)ₙ, in the gas", "what_changes": "the number of Me ligands that iPr replaces, n", "about": "These values are gathered from the members' own records, and the series may have further members that aren't given here. A pair of members is compared in the methods that have both. The methods disagree on it if two put it in opposite orders, each by more than any stated margin, and it's otherwise too close to tell if one is within that margin. Signs are counted likewise. A percentage is null where the mean size is within the margin. Agreement between methods doesn't show that they're right.", "quantities": [{"quantity": "the vertical ionisation energy, in eV", "methods_and_checks": ["Single points in PySCF, in a triple-zeta basis with diffuse functions (quadruple zeta for CCSD(T)), on ωB97X-D3(BJ) structures, with a shared spin–orbit shift and, unless the value is vertical, zero-point energy. A member may never have been made. The check that follows covers only the members that are marked as within it. On 58 measured vertical ionisation energies of main-group molecules (all closed-shell, and mostly halides, hydrides and organics), ωB97M-V is off by a mean of 0.14 eV (1.3%), which passes the limit of 3% that was set beforehand, as do its trends."], "members": [{"member": "AsMe3", "note": "It's within the check.", "ωB97M-V": 8.6, "PBE0-D3(BJ)": 8.52, "r²SCAN-D4": 8.51, "B2GP-PLYP-D3(BJ)": 8.58, "CCSD(T)": 8.67}, {"member": "AsMe2(iPr)", "note": "It's within the check.", "ωB97M-V": 8.38, "PBE0-D3(BJ)": 8.28, "r²SCAN-D4": 8.26, "B2GP-PLYP-D3(BJ)": 8.37, "CCSD(T)": 8.48}, {"member": "As(iPr)3", "note": "It's within the check.", "ωB97M-V": 7.95, "PBE0-D3(BJ)": 7.81, "r²SCAN-D4": 7.8, "B2GP-PLYP-D3(BJ)": 7.92}], "agreement": {"margin": 0.05, "all methods": {"on_each_member's_sign": {"agree": 3, "disagree": 0}, "on_each_pair's_order": {"agree": 3, "disagree": 0}}, "PBE0-D3(BJ) against ωB97M-V": {"on_each_member's_sign": {"agree": 3, "disagree": 0}, "on_each_pair's_order": {"agree": 3, "disagree": 0}, "mean_difference": -0.107, "mean_absolute_difference_as_percent_of_the_mean_size": 1.3, "mean_absolute_difference_in_changes_between_members_as_percent_of_their_mean_size": 9.2}, "r²SCAN-D4 against ωB97M-V": {"on_each_member's_sign": {"agree": 3, "disagree": 0}, "on_each_pair's_order": {"agree": 3, "disagree": 0}, "mean_difference": -0.12, "mean_absolute_difference_as_percent_of_the_mean_size": 1.4, "mean_absolute_difference_in_changes_between_members_as_percent_of_their_mean_size": 9.2}, "B2GP-PLYP-D3(BJ) against ωB97M-V": {"on_each_member's_sign": {"agree": 3, "disagree": 0}, "on_each_pair's_order": {"agree": 3, "disagree": 0}, "mean_difference": -0.02, "mean_absolute_difference_as_percent_of_the_mean_size": 0.2, "mean_absolute_difference_in_changes_between_members_as_percent_of_their_mean_size": 3.1}, "CCSD(T) against ωB97M-V": {"on_each_member's_sign": {"agree": 2, "disagree": 0}, "on_each_pair's_order": {"agree": 1, "disagree": 0}, "mean_difference": 0.085, "mean_absolute_difference_as_percent_of_the_mean_size": 1.0, "mean_absolute_difference_in_changes_between_members_as_percent_of_their_mean_size": 13.6}}}, {"quantity": "the adiabatic ionisation energy, in eV", "methods_and_checks": ["Single points in PySCF, in a triple-zeta basis with diffuse functions (quadruple zeta for CCSD(T)), on ωB97X-D3(BJ) structures, with a shared spin–orbit shift and, unless the value is vertical, zero-point energy. A member may never have been made. Each ion has the lowest form that any start reached. Other isomers weren't searched for, and may lie lower. The check that follows covers only the members that are marked as within it. On 34 measured adiabatic ionisation energies of main-group molecules (mostly small hydrides, halides and alkyls, and none of Ga, In, Sn or Zn), ωB97M-V is off by a mean of 0.16 eV (1.6%), which passes the limit of 3% that was set beforehand, as do its trends."], "members": [{"member": "AsMe3", "note": "It's within the check.", "ωB97M-V": 7.96, "PBE0-D3(BJ)": 7.84, "r²SCAN-D4": 7.86, "B2GP-PLYP-D3(BJ)": 7.92, "CCSD(T)": 8.02}, {"member": "AsMe2(iPr)", "note": "It's within the check.", "ωB97M-V": 7.77, "PBE0-D3(BJ)": 7.63, "r²SCAN-D4": 7.65, "B2GP-PLYP-D3(BJ)": 7.73, "CCSD(T)": 7.85}, {"member": "As(iPr)3", "note": "It's within the check.", "ωB97M-V": 7.37, "PBE0-D3(BJ)": 7.21, "r²SCAN-D4": 7.22, "B2GP-PLYP-D3(BJ)": 7.31}], "agreement": {"margin": 0.05, "all methods": {"on_each_member's_sign": {"agree": 3, "disagree": 0}, "on_each_pair's_order": {"agree": 3, "disagree": 0}}, "PBE0-D3(BJ) against ωB97M-V": {"on_each_member's_sign": {"agree": 3, "disagree": 0}, "on_each_pair's_order": {"agree": 3, "disagree": 0}, "mean_difference": -0.14, "mean_absolute_difference_as_percent_of_the_mean_size": 1.8, "mean_absolute_difference_in_changes_between_members_as_percent_of_their_mean_size": 6.8}, "r²SCAN-D4 against ωB97M-V": {"on_each_member's_sign": {"agree": 3, "disagree": 0}, "on_each_pair's_order": {"agree": 3, "disagree": 0}, "mean_difference": -0.123, "mean_absolute_difference_as_percent_of_the_mean_size": 1.6, "mean_absolute_difference_in_changes_between_members_as_percent_of_their_mean_size": 8.5}, "B2GP-PLYP-D3(BJ) against ωB97M-V": {"on_each_member's_sign": {"agree": 3, "disagree": 0}, "on_each_pair's_order": {"agree": 3, "disagree": 0}, "mean_difference": -0.0467, "mean_absolute_difference_as_percent_of_the_mean_size": 0.6, "mean_absolute_difference_in_changes_between_members_as_percent_of_their_mean_size": 3.4}, "CCSD(T) against ωB97M-V": {"on_each_member's_sign": {"agree": 2, "disagree": 0}, "on_each_pair's_order": {"agree": 1, "disagree": 0}, "mean_difference": 0.07, "mean_absolute_difference_as_percent_of_the_mean_size": 0.9, "mean_absolute_difference_in_changes_between_members_as_percent_of_their_mean_size": 10.5}}}, {"quantity": "the peak of the total cross section for ionisation by electrons, in Å²", "methods_and_checks": ["The binary-encounter-Bethe (BEB) model, on PySCF's Hartree–Fock orbitals with its threshold moved to DFT's ionisation energy, or on G₀W₀'s levels from ωB97X-D3(BJ). Both have core potentials beyond Ne. On 13 measured peak cross sections of main-group molecules (etchants, CO2 and halides of Si, Ga, Ge and Sn), BEB on Hartree–Fock's levels is off by a mean of 1.54 Å² (20.6%), and it misses the limits that were set beforehand (20% in values, 50% in their differences, and 85% of those with the right sign). On those 13, BEB on G₀W₀'s levels is off by 22.7%, and misses the limits too. On 7 more (alcohols, oxides of nitrogen and C2H2), which are too few to judge, the two are off by 12.5% and 20.6%, or 16.1% and 19.5% with a rough value for SiMe4."], "members": [{"member": "AsMe3", "BEB on Hartree–Fock's levels": 13.0, "BEB on G₀W₀'s levels": 14.2}, {"member": "AsMe2(iPr)", "BEB on Hartree–Fock's levels": 18.0, "BEB on G₀W₀'s levels": 20.0}, {"member": "As(iPr)3", "BEB on Hartree–Fock's levels": 28.3, "BEB on G₀W₀'s levels": 31.9}], "agreement": {"BEB on G₀W₀'s levels against BEB on Hartree–Fock's levels": {"on_each_member's_sign": {"agree": 3, "disagree": 0}, "on_each_pair's_order": {"agree": 3, "disagree": 0}, "mean_difference": 2.27, "mean_absolute_difference_as_percent_of_the_mean_size": 11.5, "mean_absolute_difference_in_changes_between_members_as_percent_of_their_mean_size": 15.7}}}, {"quantity": "the mean static electronic polarisability, in Å³", "methods_and_checks": ["ωB97M-V without its VV10 term, in PySCF, with all electrons in x2c-TZVPPall and diffuse functions. The polarisability is the electronic part alone, from the dipole in small static fields. The check that follows covers only the members that are marked as within it. On 16 measured polarisabilities (of hydrides, halides, three metallocenes and OsO4), ωB97M-V is off by a mean of 0.31 Å³ (3.6%), which passes the limit of 6% that was set beforehand, as do its trends."], "members": [{"member": "AsMe3", "ωB97M-V": 11.0}, {"member": "AsMe2(iPr)", "ωB97M-V": 14.6}, {"member": "As(iPr)3", "ωB97M-V": 21.8}]}]}